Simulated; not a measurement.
{"formula": "FeNb3S6", "space_group": "P6_322", "property": "surface energy and work function", "of": {"face": "(1 0 -1 1)", "terminations": ["Nb, with S at 0.18 Å, S at 0.60 Å, Nb at 0.78 Å, S at 0.97 Å and Fe at 1.17 Å beneath it as cut", "S, with S at 0.43 Å, Nb at 0.60 Å, S at 0.78 Å, S at 1.20 Å, Nb at 1.37 Å, S at 1.55 Å, S at 1.97 Å, Nb at 2.15 Å, S at 2.34 Å and Fe at 2.54 Å beneath it as cut"]}, "method": {"name": "r²SCAN on a slab", "program": "dft", "known_error": "In our r²SCAN tests on four faces of Fe and Ni, work functions were 0.25 to 1.0 eV too low, and Fe's mean surface energy matched measurement; other magnets' are untested."}, "notes": ["The slab was started in the crystal's magnetic order, and no other was tried at the face.", "The surface stress is rough: in our test on one face of a metal, it went from 0.8 to 1.9 N/m with the mesh and the thickness.", "The moments are sizes, for each element's outermost atoms, however deep those lie. Each is within a sphere whose radius is about 0.4 of its atom's shortest bond, so a change in that bond at the face changes the value by that alone.", "The cut breaks 11.7 Nb–S (2.48 to 2.50 Å), 10.4 Nb–Nb (3.35 to 3.36 Å) and 2.6 Fe–S (2.44 Å) bonds per nm², for the two new faces together.", "The slab's two sides differ, so its energy and stress are their means, and any pair of numbers is in the order of the terminations.", "The slab is bare and stoichiometric. A learned potential (PET-OMat) chose its cut and starting positions, from which r²SCAN relaxed it, with its middle held. A reconstruction may have been missed, and no other thickness was tried.", "The remaining notes are on the crystal's structure and ground state.", "Without a U, r²SCAN can turn an insulating sulfide or selenide with moments into a metal, as r²SCAN did GaV₄S₈ in our tests, though most such metals had no gap in HSE06 either.", "r²SCAN can give a metal moments that are too large, or that the real one lacks, and can choose the wrong order."], "caution": "Some of these results are doubtful; see the notes after them.", "structure": {"cell": {"a": 5.805, "c": 12.242}, "sites": [["Fe", "2c", "1/3", "2/3", 0.25], ["Nb", "2a", 0, 0, 0], ["Nb", "4f", "1/3", "2/3", 0.5021], ["S", "12i", -0.001, 0.3321, 0.6275]], "relaxed_in": "r²SCAN", "starting_structure": "a measured one from the Crystallography Open Database", "slab": {"atoms": 80, "thickness_A": 18.6, "surface_cell": {"a": 5.81, "b": 13.55, "gamma": 102.4}}}, "values": {"mean_surface_energy_J_per_m2": 1.35, "work_function_eV": [4.05, 5.1], "mean_tensile_surface_stress_averaged_over_directions_N_per_m": 0.5, "outer_atoms_move_out_from_slab_middle_A": [{"Nb": -0.34}, {"S": 0.03}], "moment_within_spheres_of_topmost_atoms_μB": [{"Fe": 2.86}, {"Fe": 3.36}], "their_moment_within_spheres_in_the_crystal_μB": [{"Fe": 3.26}, {"Fe": 3.26}]}, "ground_state": {"method": "r²SCAN", "program": "dft", "energy_above_hull_meV_per_atom": 0, "magnetic_order": "antiferromagnetic"}, "notes_on_the_results": {"notes": ["Relaxing moves Fe atoms by up to 1.4 Å, so the values are of a face that has rearranged, and may no longer end as it was cut.", "Another cut of this face gives 1.36 J/m², as the mean of its two sides.", "The remaining notes are on the crystal's structure and ground state.", "In its magnetic order, a distortion shifts atoms by up to 0.01 Å, which is averaged out in the structure that is given."]}, "run_times": {"this_property": ["The learned potential PET-OMat, first guess at the structure, which DFT may not use (40 atoms): 9 s on 4 vCPUs (AMD EPYC).", "The learned potential PET-OMat, screening and relaxations of candidate slabs, 5 runs: from 9 s (at most 96 atoms) to 2.6 min (at most 153 atoms, 3 faces) on 16 vCPUs (AMD EPYC), summing to 7.3 min.", "r²SCAN relaxation in a fixed cell (40 atoms, 28 k-points, spin-polarised, cell with vacuum, 5 steps): 15 s on one H100 GPU.", "r²SCAN relaxation in a fixed cell (40 atoms, 28 k-points, spin-polarised, cell with vacuum, 7 steps): 5.8 min on 16 vCPUs (AMD EPYC).", "r²SCAN single point (40 atoms, 60 k-points, spin-polarised, cell with vacuum): 4.0 min on 16 vCPUs (AMD EPYC).", "r²SCAN single point (40 atoms, 360 k-points, spin-polarised): 7.0 min on 32 vCPUs (AMD EPYC).", "r²SCAN single point (40 atoms, 60 k-points, spin-polarised, cell with vacuum): 16 s on one H100 GPU.", "r²SCAN relaxation in a fixed cell, 3 runs (120 atoms, 12 k-points, spin-polarised, cell with vacuum): from 11 min (6 steps) to 25 min (7 steps) on 32 vCPUs (Intel Xeon), summing to 50 min.", "r²SCAN relaxation in a fixed cell, 2 runs (80 atoms, 21 k-points, spin-polarised, cell with vacuum): 27 min (12 steps) and 59 min (21 steps) on 16 vCPUs (Intel Xeon).", "r²SCAN single point, 7 runs (spin-polarised): from 4.6 min (40 atoms, 260 k-points) to 31 min (120 atoms, 20 k-points, cell with vacuum) on 16 vCPUs, summing to 1.8 h.", "Together these used 87 vCPU-hours and 30 s of an H100.", "These runs were for 7 cuts of its faces together."]}}